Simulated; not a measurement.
{"formula": "NaNiAl3Cl12", "space_group": "P2_1/c", "property": "Bader charges", "method": {"name": "r²SCAN+U+rVV10 (U = 2.4 eV on Ni), with Bader's analysis of the density", "program": "our DFT code", "known_error": "In our tests on over 100 crystals, our DFT code's and VASP's mean charges of an element differed by 0.01 e in the median, and by about 0.3 e at most, in perchlorates, where our DFT code's match a calculation with all the electrons."}, "notes": ["Sites are numbered by element in the order of the structure's list, and are given only where an element's atoms differ by 0.05 e or more.", "A Bader charge is not an oxidation state: in a salt it's usually smaller, and in an alloy it also counts how the atoms share the space.", "Our own script averages the atoms' charges, and gives any maximum of the density on a bond between two like atoms of a non-metal or metalloid to those atoms.", "The remaining notes are on the crystal's structure and ground state.", "In our tests on five chlorides and bromides, the gap in r²SCAN with a U was up to 1.5 eV too narrow.", "r²SCAN+U+rVV10 can choose the wrong magnetic order, or give one to a crystal that really has none."], "caution": "The crystal's structure or ground state is in some doubt; see the notes after the results.", "structure": {"cell": {"a": 13.293, "b": 11.832, "c": 11.832, "beta": 104.52}, "sites": [["Na", "4e", 0.2078, 0.2039, 0.4779], ["Ni", "4e", 0.2879, 0.7397, 0.7343], ["Al", "4e", 0.1085, 0.5754, 0.1715], ["Al", "4e", 0.2186, 0.0149, 0.1638], ["Al", "4e", 0.4757, 0.241, 0.6154], ["Cl", "4e", 0.0305, 0.1497, 0.3044], ["Cl", "4e", 0.0895, 0.0981, 0.6255], ["Cl", "4e", 0.1187, 0.0885, 0.0129], ["Cl", "4e", 0.143, 0.6153, 0.743], ["Cl", "4e", 0.1804, 0.6726, 0.0564], ["Cl", "4e", 0.2279, 0.6053, 0.3322], ["Cl", "4e", 0.2907, 0.1397, 0.2867], ["Cl", "4e", 0.3412, 0.5899, 0.6257], ["Cl", "4e", 0.373, 0.1129, 0.6451], ["Cl", "4e", 0.387, 0.663, 0.9203], ["Cl", "4e", 0.3943, 0.1503, 0.9811], ["Cl", "4e", 0.4465, 0.663, 0.2304]], "relaxed_in": "r²SCAN+U+rVV10 (U = 2.4 eV on Ni)", "starting_structure": "a calculated one from the Materials Project"}, "values": {"mean_charges_e": {"Na": 0.9, "Ni": 1.17, "Al": 2.46, "Cl": -0.79}, "charges_of_unlike_sites_e": {"Cl1": -0.83, "Cl2": -0.83, "Cl3": -0.83, "Cl4": -0.75, "Cl5": -0.75, "Cl6": -0.74, "Cl7": -0.83, "Cl8": -0.74, "Cl9": -0.83, "Cl10": -0.75, "Cl11": -0.82, "Cl12": -0.74}, "mean_basin_volumes_Å3": {"Na": 10.0, "Ni": 10.2, "Al": 4.5, "Cl": 33.5}}, "ground_state": {"method": "r²SCAN+U+rVV10", "program": "our DFT code", "energy_above_hull_meV_per_atom": 26, "magnetic_order": "ferromagnetic", "kind_of_order_is_decided_in_this_method": false}, "notes_on_the_results": {"notes": ["The basins leave out 3% of the cell, where the density is under 0.001 electrons per bohr³.", "The remaining notes are on the crystal's structure and ground state.", "The magnetic order is undecided, since the lowest states are too close to rank with confidence."]}, "run_times": {"this_property": ["Our DFT code, r²SCAN+U+rVV10 single point with Bader charges (68 atoms, 24 k-points, spin-polarised): 6.2 min on 16 vCPUs (AMD EPYC)."]}}